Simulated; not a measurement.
{"formula": "Na4Mg(SCN)6", "space_group": "P-31c", "property": "electric field gradients and quadrupole couplings", "method": {"name": "r²SCAN", "program": "dft", "known_error": "In our tests on 74 crystals, 83 quadrupole couplings of various elements lay typically 10% from the measured ones, and within 25% four times in five, though small ones can be far off."}, "notes": ["The gradients are for atoms at rest. Vzz is the tensor's principal value of largest size. A coupling is the size of eQVzz/h, for the isotope's tabulated quadrupole moment Q (Stone, IAEA, INDC(NDS)-0833, 2021). A site's number counts its element's sites in the structure's order.", "The remaining notes are on the crystal's structure and ground state.", "The gap in r²SCAN is typically 20 to 30% too narrow, by our tests."], "values": {"sites": {"Na1": {"Vzz_1e21_V_per_m2": 0.26, "asymmetry": 0.0, "Vzz_axis": "along c", "isotope": "23Na", "quadrupole_coupling_size_MHz": 0.662, "highest_NQR_line_MHz": 0.331}, "Na2": {"Vzz_1e21_V_per_m2": -0.3, "asymmetry": 0.0, "Vzz_axis": "along c", "isotope": "23Na", "quadrupole_coupling_size_MHz": 0.749, "highest_NQR_line_MHz": 0.374}, "Na3": {"Vzz_1e21_V_per_m2": -0.6, "asymmetry": 0.0, "Vzz_axis": "along c", "isotope": "23Na", "quadrupole_coupling_size_MHz": 1.5, "highest_NQR_line_MHz": 0.75}, "Mg": {"Vzz_1e21_V_per_m2": -0.172, "asymmetry": 0.0, "isotope": "25Mg", "quadrupole_coupling_size_MHz": 0.83, "highest_NQR_line_MHz": 0.249}, "C": {"Vzz_1e21_V_per_m2": -3.49, "asymmetry": 0.15}, "N": {"Vzz_1e21_V_per_m2": -3.76, "asymmetry": 0.18, "isotope": "14N", "quadrupole_coupling_size_MHz": 1.86, "highest_NQR_line_MHz": 1.48}, "S": {"Vzz_1e21_V_per_m2": 21.4, "asymmetry": 0.1, "isotope": "33S", "quadrupole_coupling_size_MHz": 36.0, "highest_NQR_line_MHz": 18.0}}}, "structure": {"cell": {"a": 8.609, "c": 13.839}, "sites": [["Na", "2b", 0, 0, 0], ["Na", "2c", "1/3", "2/3", 0.25], ["Na", "4f", "1/3", "2/3", 0.5252], ["Mg", "2d", "2/3", "1/3", 0.25], ["C", "12i", 0.0036, 0.3438, 0.1356], ["N", "12i", 0.1309, 0.4695, 0.6565], ["S", "12i", 0.1608, 0.3529, 0.3918]], "relaxed_in": "r²SCAN", "starting_structure": "a measured one from the Crystallography Open Database"}, "ground_state": {"method": "r²SCAN", "program": "dft", "energy_above_hull_meV_per_atom": 93, "magnetic_order": "none"}, "run_times": {"this_property": ["r²SCAN single point with electric field gradients (46 atoms, 48 k-points): 12 s on 16 vCPUs (AMD EPYC)."]}}